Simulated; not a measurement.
{"formula": "BN", "space_group": "Fmm2", "property": "lattice thermal conductivity", "of": {"temperature_K": 300}, "method": {"name": "harmonic phonons by finite displacements in r²SCAN+rVV10", "program": "Our DFT code for the forces and phonopy 4.13 for the interpolation, with our own scripts for the force constants and sums", "known_error": "In our tests of r²SCAN, 11 of 136 crystals with a measured structure had an imaginary mode, and in 7 crystals whose lowest mode was at 20i to 73i cm⁻¹, VASP's lay within 9 cm⁻¹ of it."}, "notes": ["Wavevectors q are in the reciprocal axes of the conventional cell.", "The remaining notes are on the crystal's structure and ground state.", "The gap in r²SCAN+rVV10 is typically 20 to 30% too narrow, by our tests."], "structure": {"cell": {"a": 2.502, "b": 6.586, "c": 4.327}, "sites": [["B", "4a", 0, 0, 0], ["N", "4a", 0, 0, 0.3335]], "relaxed_in": "r²SCAN+rVV10", "starting_structure": "a calculated one from the Materials Project"}, "values": {"conductivity_W_per_m_K": null}, "ground_state": {"method": "r²SCAN+rVV10", "program": "our DFT code", "energy_above_hull_meV_per_atom": 0, "magnetic_order": "none"}, "notes_on_the_results": {"notes": ["No conductivity was calculated, since the Boltzmann equation needs every phonon to be real.", "There are imaginary modes at 1 of the 12 wavevectors that were calculated. The lowest calculated mode is 43i cm⁻¹ at the zone-boundary point q = (0, 1, 0). It has 57% of its kinetic energy on N and 43% on B, and moves the atoms mostly along c. So the crystal would distort at 0 K, unless zero-point motion prevents it. Heat can make such a structure stable, which harmonic phonons can't show."]}, "run_times": {"this_property": ["Our DFT code, r²SCAN+rVV10 single point, 25 runs: from 8 s (2 atoms, 768 k-points) to 39 s (8 atoms, 192 k-points) on 4 vCPUs (AMD EPYC), summing to 9.4 min.", "Our DFT code, r²SCAN+rVV10 single point, 14 runs (16 atoms, 96 k-points): 11 to 33 s each on 16 vCPUs, summing to 4.5 min.", "Our DFT code, r²SCAN DFPT permittivity and Born charges with their ground state (2 atoms, 480 k-points, 2,240-point k-mesh for the field's response in a reduced basis): 49 s on 4 vCPUs (AMD EPYC).", "phonopy, phonon spectrum and thermal properties from given force constants (2 atoms): 2 s on 4 vCPUs (Intel Xeon).", "phonopy, phonon density of states from given force constants (2 atoms): 2 s on 4 vCPUs (Intel Xeon).", "Together these used 1.9 vCPU-hours."]}}